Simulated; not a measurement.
{"formula": "SrLaZn4", "space_group": "Pmmm", "property": "Bader charges", "method": {"name": "r²SCAN, with Bader's analysis of the density", "program": "our DFT code", "known_error": "In our tests on over 100 crystals, our DFT code's and VASP's mean charges of an element differed by 0.01 e in the median, and by about 0.3 e at most, in perchlorates, where our DFT code's match a calculation with all the electrons."}, "notes": ["A Bader charge is not an oxidation state: in a salt it's usually smaller, and in an alloy it also counts how the atoms share the space.", "Our own script averages the atoms' charges, and gives any maximum of the density on a bond between two like atoms of a non-metal or metalloid to those atoms.", "Electrons between the atoms, as in an electride, count as an atom's unless the density has a maximum there."], "values": {"mean_charges_e": {"Sr": 1.35, "La": 1.4, "Zn": -0.69}, "mean_basin_volumes_Å3": {"Sr": 19.9, "La": 25.0, "Zn": 24.7}}, "structure": {"cell": {"a": 4.071, "b": 4.515, "c": 7.827}, "sites": [["Sr", "1a", 0, 0, 0], ["La", "1g", 0, 0.5, 0.5], ["Zn", "2s", 0.5, 0, 0.3357], ["Zn", "2t", 0.5, 0.5, 0.1701]], "relaxed_in": "r²SCAN", "starting_structure": "a calculated one from the Alexandria database"}, "ground_state": {"method": "r²SCAN", "program": "our DFT code", "energy_above_hull_meV_per_atom": 23, "magnetic_order": "none"}, "notes_on_the_results": {"notes": ["The remaining notes are on the crystal's structure and ground state.", "Another structure of this formula, one built by analogy with a form of SrErZn₄, in space group P6/mmm, lies 22 meV per atom below the crystal."]}, "run_times": {"this_property": ["Our DFT code, r²SCAN single point with Bader charges (6 atoms, 630 k-points): 21 s on 4 vCPUs (AMD EPYC)."]}}